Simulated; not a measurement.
{"step": "H2O* + F* → HF* + OH*", "face": "Mo(111)", "about": "Part of a network of reactions for the thermal atomic layer deposition of Mo on itself. The slab was cut from the crystal at rev-vdW-DF2's lattice (a = 3.149 Å), and is 9.7 Å thick, with its lowest 50% of atoms held. In rev-vdW-DF2 its surface energy is 8% above that of the lowest face that was tried, (110). In rev-vdW-DF2's tests of this slab with Cl, CO and an adatom, a finer k-mesh than the energies' moved an energy of adsorption by up to 0.03 eV (1.5%), a wider cell (where the site was the same) by 0.010 eV (0.6%), and more held layers by 0.06 eV (3.7%), where the percentages are of those energies' mean size.", "method": "Plane-wave PAW DFT in our DFT code. rev-vdW-DF2 made the structures and vibrations, from starts that learned potentials proposed, and r²SCAN+rVV10, optB88-vdW and RPBE are single points on those structures. optB88-vdW is close kin to rev-vdW-DF2, so their agreement shows little, and RPBE has no dispersion, so it binds large fragments too weakly. A star marks what is adsorbed. Each fragment is alone in its cell on a clean face, where a film that grows is crowded and rough. Energies are electronic, with no zero-point energy unless they say so. The slab is Mo84, with its lowest 42 atoms held, in a cell of 1.20 nm² by 25 Å, with a dipole correction. Its k-mesh is 2×2 shifted for structures and 3×3 shifted for energies, which are extrapolated from a Gaussian smearing of 0.2 eV. Each energy had a search for lower electronic states. rev-vdW-DF2's also tested for a magnet, and the other methods have spin only where it found one. Wavenumbers are with the slab held still, so by the reduced mass the stretch of a bond to one of its atoms is too low, by up to about half where that atom is much the lighter. Reactants and products are each at their lowest found, and apart, from runs that aren't among those timed here. Atoms count as bonded within 1.22 times the sum of their covalent radii plus 0.1 Å, and hollows of different stacking aren't told apart.", "search": "The learned potential PET-MAD began 18 scans and 40 guesses with the bonds half made, and refined the lowest, which it also tried at 24 other places. Another learned potential climbed from 32 copies of the lowest tops. DFT tried 3 of the lowest paths, and a lower one may exist. Moves between sites and conformers are taken to be faster than the step. One calculator jumped between all these structures, which is the likely cause of any warning on its trajectory's energy.", "known_errors": ["Against 15 barriers of small molecules on Ru, Rh, Ir and NiAl, derived from measurements (three are those of functionals that match molecular beams, one of them RPBE), the mean absolute error was 0.41 eV (46% of the mean size) in rev-vdW-DF2, 0.50 (55%) in r²SCAN+rVV10, 0.35 (39%) in optB88-vdW and 0.16 (18%) in RPBE. On average rev-vdW-DF2 put the 7 from the gas 0.56 eV (77%) too low, the 5 splittings on the surface 0.29 eV (31%) too low and the 3 recombinations 0.28 eV (22%) too high. In rev-vdW-DF2, 29 differences between them of over 0.2 eV (0.87 on average) were 58% off, and 86% had the right sign. So rev-vdW-DF2 missed our pass mark (0.2 eV and 25%, with differences under 50% off and 85% right in sign). RPBE met it. Trends between faces are barely tested. No measured case had a halogen, a precursor or a large ligand, or was on Mo or a silicide.", "A random 162 steps were searched again on PET-MAD alone, about three times as hard and from another seed. In rev-vdW-DF2 its top was over 0.1 eV lower (about 14% of a typical barrier) in 24, and that much higher in 11. Only 10 of the lower ones were converged saddles that lead to the products, and those were at most 0.5 eV lower.", "As a test of the program alone, VASP made r²SCAN+rVV10 single points on the same structures for 1099 steps of smaller fragments without spin. Its barriers differed from our DFT code's by a mean 0.004 eV (0.6% of their mean size), and by at most 0.03."], "outcome": "The top is a saddle that was converged on DFT's forces, with a negative curvature along its mode. DFT relaxations from its two sides gave the structures before and after it. Those could stop at 0.05 eV/Å, so either may be a shelf and no true minimum.", "top_above_the_reactants_eV": {"rev-vdW-DF2": 0.55, "r²SCAN+rVV10": 0.47, "optB88-vdW": 0.57, "RPBE": 0.72, "range": "0.25 eV, 43% of their mean size (0.10 eV without RPBE)"}, "reaction_energy_eV": {"rev-vdW-DF2": 0.45, "r²SCAN+rVV10": 0.39, "optB88-vdW": 0.48, "RPBE": 0.61, "range": "0.22 eV, 46% of their mean size (0.09 eV without RPBE)", "signs": "agree"}, "rates": {"about": "By transition-state theory, at kT/h over the highest in free energy of the top and the two sides, with no tunnelling, diffusion or count of equivalent paths. Where two fragments meet, a constant is per site, and is to be multiplied by both coverages. The adsorbate's atoms vibrate harmonically on a rigid slab, with imaginary modes and those under 50 cm⁻¹ raised to that, which understates the entropy of what is loosely bound.", "°C": [200, 300, 400], "forward": {"rev-vdW-DF2_zero_point_change_to_the_top_eV": -0.04, "rev-vdW-DF2_prefactor_over_the_top_at_300_°C_per_s": "8.3e+11", "log10_rate_constant_per_s": {"rev-vdW-DF2": [6.4, 7.4, 8.1], "r²SCAN+rVV10": [7.3, 8.1, 8.7], "optB88-vdW": [6.3, 7.3, 8.0], "RPBE": [4.7, 6.0, 6.9], "range": [2.6, 2.1, 1.8], "range_without_RPBE": [1.0, 0.8, 0.7]}}, "backward": {"rev-vdW-DF2_zero_point_change_to_the_top_eV": 0.03, "rev-vdW-DF2_prefactor_over_the_top_at_300_°C_per_s": "2.7e+12", "log10_rate_constant_per_s": {"rev-vdW-DF2": [11.0, 11.2, 11.4], "r²SCAN+rVV10": [11.2, 11.4, 11.6], "optB88-vdW": [11.2, 11.4, 11.6], "RPBE": [10.9, 11.2, 11.4], "range": [0.3, 0.2, 0.2], "range_without_RPBE": [0.2, 0.2, 0.2]}}}, "in_rev-vdW-DF2": {"apart": {"H2O*": "O to 1 Mo", "F*": "F to 1 Mo", "HF*": "F to 1 Mo", "OH*": "O to 2 Mo"}, "along_the_path": {"before": {"eV_against_the_top_on_the_structures_mesh": -0.81, "parting_O1–H3_Å": 1.01, "forming_H3–F4_Å": 1.63, "bonded": "O to 1 Mo; F to 1 Mo"}, "top": {"eV_against_the_top_on_the_structures_mesh": 0.0, "parting_O1–H3_Å": 2.15, "forming_H3–F4_Å": 0.96, "bonded": "O to 2 Mo; F to 1 Mo"}, "after": {"eV_against_the_top_on_the_structures_mesh": -0.16, "parting_O1–H3_Å": 3.31, "forming_H3–F4_Å": 0.99, "bonded": "O to 2 Mo; F to 1 Mo"}}, "at_the_top": {"bonds_to_the_slab_Å": {"O1–Mo(s)": [2.12, 2.22], "F4–Mo(s)": [2.42]}, "own_bonds_Å": {"O1–H2": 0.98, "H3–F4": 0.96}, "bader_charge_e": -0.7, "bader_charges_e": {"O1": -1.17, "H2": 0.54, "H3": 0.68, "F4": -0.75}, "work_function_eV": {"clean": 4.27, "with_it": 4.22}, "d_band_centre_of_the_bonded_atoms_when_clean_eV": -0.13, "largest_move_of_a_slab_atom_Å": 0.14, "wavenumbers_cm-1": "347i 89 116 161 173 258 448 523 595 806 3338 3572", "structure_Å": "O1 0.00 0.00 1.38; H2 0.15 0.87 1.81; H3 2.08 -0.04 1.90; F4 2.52 0.74 2.25; Mo(s) 0.90 -0.24 -0.63; Mo(s) -1.63 0.24 0.05; Mo(s) 2.68 1.78 0.06"}}, "notes_on_the_results": {"doubts": ["The minimum just before the top, with the reactants side by side, lies 0.24 eV below them apart, so the barrier from there is that much higher."]}, "run_times": ["a search for a fragment's poses with the learned potential PET-MAD (87 atoms): 173 s on 16 vCPUs (AMD EPYC).", "a search for a step's saddles with the learned potential PET-MAD (88 atoms): 1,446 s on 16 vCPUs (AMD EPYC).", "rev-vdW-DF2 search for a saddle and its ends in our DFT code, with the learned potential PET-MAD choosing the steps, 2 runs (88 atoms): 481 to 876 s each on 16 vCPUs (AMD EPYC).", "rev-vdW-DF2 relaxation of a slab in our DFT code (84 atoms): 71 s on 16 vCPUs (Intel Xeon).", "rev-vdW-DF2 single point on a slab in our DFT code, with a search for lower electronic states, 3 runs (84 to 88 atoms): 55 to 929 s each on 16 vCPUs (AMD EPYC, Intel Xeon).", "r²SCAN+rVV10 single point on a slab in our DFT code, with a search for lower electronic states, 2 runs (84 to 88 atoms): 183 to 529 s each on 16 vCPUs (AMD EPYC, Intel Xeon).", "optB88-vdW single point on a slab in our DFT code, with a search for lower electronic states, 2 runs (84 to 88 atoms): 81 to 91 s each on 16 vCPUs (Intel Xeon).", "RPBE single point on a slab in our DFT code, with a search for lower electronic states, 2 runs (84 to 88 atoms): 143 to 168 s each on 16 vCPUs (Intel Xeon).", "searches for saddles and their ends with a learned potential, and not DFT (88 atoms): 20 s on one shared H100.", "rev-vdW-DF2 force constants of an adsorbate by finite differences in our DFT code (88 atoms): 329 s on 16 vCPUs (AMD EPYC)."]}